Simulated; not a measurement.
{"formula": "Rb2NaVBr6", "space_group": "Fm-3m", "property": "relaxed structure and formation energy", "method": {"name": "r²SCAN+U+rVV10 (U = 1 eV on V)", "program": "dft", "known_error": "On oxides and halides with a U in our tests, it missed measured formation enthalpies by 0.03 eV per atom and volumes by 2% on average. Its competing phases and elements may have used any of our builds. Put on one zero, their energies agreed within 0.13 meV per atom in nine of ten, but about one magnetic run in fifty ended in another state."}, "notes": ["A learned potential took the relaxation's first steps, and DFT finished it. No distortion of lower symmetry was looked for, except any that an order of spins or orbitals brings, so the crystal may be unstable against one.", "The hull is built from a list of measured and predicted phases of these elements, in the same method. Most of those were relaxed by a learned potential and then loosely by DFT, which in a few left the potential's cell as it was.", "The energies of the metals with a U, and of O₂, F₂ and Cl₂, each have a shift that is fitted to measured formation enthalpies.", "The formation energy is relative to bcc Rb, bcc Na, V's fitted energy and solid Br₂.", "Our list of phases has no other structure of this formula, so none was compared.", "In our tests on five chlorides and bromides, the gap in r²SCAN with a U was up to 1.5 eV too narrow.", "r²SCAN+U+rVV10 can choose the wrong magnetic order, or give one to a crystal that really has none."], "caution": "Some of these results are doubtful; see the notes after them.", "values": {"formation_energy_eV_per_atom": -1.593, "energy_above_hull_meV_per_atom": 15, "band_gap_eV": 1.35, "gap_is_direct": false, "least_direct_gap_eV": 1.52, "density_g_per_cm3": 3.91, "volume_Å3_per_atom": 30.72, "magnetic_order": "ferromagnetic", "kind_of_order_is_decided_in_this_method": false, "net_moment_μB_per_formula_unit": 2.0, "dimensions_of_bonding": 3, "is_polar": false, "nearest_neighbours_Å": {"V–Br": 2.54, "Na–Br": 2.82, "Rb–Br": 3.79}, "neighbours": {"Rb": "12 Br at 3.79 Å [RbBr₁₂ cuboctahedron]", "Na": "6 Br at 2.82 Å [NaBr₆ octahedron]", "V": "6 Br at 2.54 Å [VBr₆ octahedron]", "Br": "1 V at 2.54 Å, 1 Na at 2.82 Å and 4 Rb at 3.79 Å"}, "lowest_mixture_of_other_formulas": [{"formula": "Rb3V2Br9", "space_group": "P6_3/mmc", "share_of_atoms": 0.7, "formation_energy_eV_per_atom": -1.499, "structure_is_from": "the Materials Project"}, {"formula": "NaBr", "space_group": "Fm-3m", "share_of_atoms": 0.2, "formation_energy_eV_per_atom": -1.8, "structure_is_from": "the Materials Project"}, {"formula": "RbBr", "space_group": "Pm-3m", "share_of_atoms": 0.1, "formation_energy_eV_per_atom": -1.985, "structure_is_from": "the Materials Project"}], "energy_above_that_mixture_meV_per_atom": 15}, "structure": {"cell": {"a": 10.711}, "sites": [["Rb", "8c", 0.25, 0.25, 0.25], ["Na", "4a", 0, 0, 0], ["V", "4b", 0.5, 0.5, 0.5], ["Br", "24e", 0.2629, 0, 0]], "relaxed_in": "r²SCAN+U+rVV10 (U = 1 eV on V)", "before_relaxation": {"source": "a calculated one from the Alexandria database", "space_group": "Fm-3m", "cell": {"a": 10.951}, "sites": [["Rb", "8c", 0.25, 0.25, 0.25], ["Na", "4a", 0, 0, 0], ["V", "4b", 0.5, 0.5, 0.5], ["Br", "24e", 0.2665, 0, 0]]}}, "notes_on_the_results": {"notes": ["Another state ties with parallel spins, which are shown by convention.", "Through its 6 Br, Na shares corners with 6 V. Through its 6 Br, V shares corners with 6 Na. That count leaves out Rb.", "The RbBr in the mixture lies 3 meV per atom below its usual form, which is in space group Fm-3m (COD 9009737).", "The magnetic order is undecided, since the lowest states are too close to rank with confidence. The spins lie 7.6 Å or more apart and hardly couple, so they would be paramagnetic at all but the lowest temperatures.", "The gap depends on the order: in r²SCAN+U+rVV10 and on the same k-points, another state, with opposed spins and no net moment, has a gap that is 0.15 eV wider.", "Occupations of the d shells' natural orbitals, out of 1 for each spin, with U = 1 eV on V: V, majority 0.99 × 2, 0.31 × 2, 0.14 and minority 0.24 × 2, 0.09, 0.06 × 2.", "The electrons with a U may settle in several states, and this is the lowest that a search found in this cell. The orbitals with a U have less symmetry than the starting structure, and the atoms were free to follow.", "The band gap is indirect, from X to Γ. Both edges of the gap belong to the majority spin. The least direct gap within one spin lies at X."]}, "run_times": {"relaxation_and_ground_state": ["The learned potential PET-OMat, first guess at the structure, which DFT may not use (10 atoms): 7 s on 4 vCPUs (Intel Xeon).", "r²SCAN+U+rVV10 single point (10 atoms, 3×3×3 k-mesh, spin-polarised): 28 s on 4 vCPUs (Intel Xeon).", "r²SCAN+U+rVV10 search for the lowest filling of the orbitals, 2 runs (10 atoms, 2×2×2 k-mesh, spin-polarised, light settings): 18 s to 1.7 min each on 4 vCPUs (Intel Xeon).", "r²SCAN+U+rVV10 single point, 8 runs (10 atoms): from 7 s (3×3×3 k-mesh, light settings) to 12 s (32 k-points, spin-polarised, light settings) on 4 vCPUs (Intel Xeon), summing to 79 s.", "r²SCAN+U+rVV10 single point, 2 runs (20 atoms, 16 k-points, spin-polarised, light settings): 8 to 9 s each on 16 vCPUs.", "r²SCAN+U+rVV10 relaxation (10 atoms, 3×3×3 k-mesh, spin-polarised, 5 steps): 17 s on 4 vCPUs (Intel Xeon).", "r²SCAN+U+rVV10 relaxation, 4 runs (spin-polarised): from 10 s (10 atoms, 5×5×5 k-mesh, 2 steps) to 24 s (20 atoms, 64 k-points, 2 steps) on 16 vCPUs, summing to 57 s.", "r²SCAN+U+rVV10 single point with band energies, 2 runs (10 atoms, 128 k-points, spin-polarised): 6 s (bands at 32 k-points) and 11 s (bands at 8 k-points) on 16 vCPUs.", "Together these used 41 vCPU-minutes."]}}